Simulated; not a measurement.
{"material": "amorphous Hf₀.₉B₀.₁O₁.₉₅ on monolayer MoS₂", "family": "amorphous insulators on monolayer channels", "design": {"channel": "MoS2", "host": "Hf", "guest": "B", "share": 0.1, "nitrogen": 0}, "what": "one periodic stack of amorphous Hf₀.₉B₀.₁O₁.₉₅ and monolayer MoS₂, with two interfaces", "formula": "Hf34Mo12B4H8O78S24", "method": "A stack is periodic, with one perfect trigonal prismatic sheet of 12 formula units between the two faces of a film of the insulator. The film was melted and quenched alone by the learned potential PET-MAD, with every mass set to 25 u, and four hydrogens on each face, which extra anions balance (two H₂O in an oxide). Restraints kept it within 21 Å, the anions apart, and each hydrogen on an anion near its face. That potential, with D3's dispersion, laid the sheet on the film and set the stack's height. Then r²SCAN+rVV10 relaxed its atoms for up to about eight steps at Γ, and r²SCAN at one other k-point lined up the sheet and the film's middle by the potentials at their atoms. The insulator's edges are medians over 6 cells of the glass alone, which PET-MAD quenched and r²SCAN relaxed. They are from PBE0 with 1/ε∞ of exact exchange, in one snapshot of PET-MAD's zero-point and 300 K vibrations. The sheet is cut from the 2H crystal, as r²SCAN+rVV10 relaxes that. Its edges are the free sheet's in HSE06, each moved as spin–orbit coupling moves r²SCAN's. The code is our DFT code, but for the crystal, the spin–orbit shifts and the glass's ε∞, which are VASP's.", "check_against_measurements": {"summary": "This method failed its check, against 20 barriers for holes by photoemission on MoS₂ and WS₂ of one or more layers. A change of insulator was 1.31 eV off (root mean square), where 0.5 was allowed and predicting no change gives 1.28. The values were 1.0 eV off, and the worst, one each of TiO₂ and ZnO, 2.5 eV. Three changes of channel on silica were 0.95 eV off, against 0.57. Six conduction edges by internal photoemission were from 0.4 eV too low to 1.4 eV too high. These figures are from before hydrogen was tethered to the anions in the melt. The channel's gap, which the barrier for electrons subtracts, is unchecked, as are the density, the permittivity and the bonds.", "properties": {}}, "caveats": ["The barriers rest on the dipoles of the film's faces, which the potential and the assumed amount of hydrogen set, and the standard errors leave that out. The potential feels no long-range field, and nothing keeps a film unpolarised. So a stack's barriers are for the film's middle, between faces whose own can differ by 2 eV. An insulator that is grown on a sheet may meet it quite differently, and its screening of the sheet's gap isn't included.", "A stack has a gap if r²SCAN gives it over 0.3 eV at its one k-point. The others are averaged in, and the mean is unsound if they are the majority.", "By our own rule, a cell is partly crystallised if its cations' strongest Bragg peak is over half a perfect crystal's. Glassy ones have 0.15 to 0.4 of it, and some lie between.", "The hybrid's gaps of these glasses can miss those of real films by about 2 eV either way. Silica's is 9.9 eV against a measured 8.9 (Afanas'ev and Stesmans, 2000).", "The quick quench leaves defects in some films, such as molecules of water, or silicon with under four anions."], "against_photoemission": "This very pair wasn't compared. In the check's HfO₂ on multilayer MoS₂, the barrier for holes is 0.19 eV above the median of 2 series of measurements (whose values span 0.2 eV). This design may miss by another amount.", "this_stack": {"electron_barrier_ev": 2.624, "hole_barrier_ev": 1.558, "r2scan_gap_at_one_k_point_ev": 2.129}, "mean_of_all_stacks": {"electron_barrier_ev": 2.226, "hole_barrier_ev": 1.955, "percent_with_a_gap": 100.0}, "partly_crystallised": false, "strongest_bragg_peak_of_the_cations": 0.276, "closest_pair_across_without_hydrogen": {"atoms": "S–O", "angstrom": 2.86}, "hydrogens_on_no_anion": 0, "oxygens_with_two_or_more_hydrogens": 2, "quench_ps": 13.8, "structure_from_learned_potential": {"lattice_angstrom": [[11.0, 0.0, 0.0], [-5.5, 9.526, 0.0], [0.0, 0.0, 25.006]], "sites_fractional": [["Mo", 0.1835, 0.6825, 0.0547], ["S", 0.85, 0.3484, 0.994], ["S", 0.8476, 0.3496, 0.1184], ["Mo", 0.3496, 0.0155, 0.055], ["S", 0.0157, 0.6823, 0.9924], ["S", 0.0186, 0.6834, 0.116], ["Mo", 0.1831, 0.1836, 0.0566], ["S", 0.8472, 0.8486, 0.9944], ["S", 0.8493, 0.848, 0.1184], ["Mo", 0.3492, 0.516, 0.0563], ["S", 0.0167, 0.1855, 0.996], ["S", 0.0164, 0.1832, 0.1193], ["Mo", 0.5156, 0.8488, 0.0558], ["S", 0.182, 0.5139, 0.9939], ["S", 0.1834, 0.5182, 0.1184], ["Mo", 0.5157, 0.3491, 0.0556], ["S", 0.1819, 0.017, 0.9935], ["S", 0.1834, 0.0153, 0.1173], ["Mo", 0.6813, 0.6818, 0.0564], ["S", 0.3486, 0.3496, 0.994], ["S", 0.3507, 0.3502, 0.1184], ["Mo", 0.8491, 0.016, 0.0568], ["S", 0.5156, 0.6821, 0.994], ["S", 0.5153, 0.6829, 0.1185], ["Mo", 0.6821, 0.1823, 0.0558], ["S", 0.3503, 0.8492, 0.9929], ["S", 0.3486, 0.8492, 0.1173], ["Mo", 0.849, 0.5157, 0.0553], ["S", 0.5165, 0.1829, 0.9932], ["S", 0.5152, 0.1822, 0.1174], ["Mo", 0.0156, 0.8487, 0.0551], ["S", 0.6818, 0.5165, 0.9936], ["S", 0.6822, 0.5152, 0.1179], ["Mo", 0.0161, 0.3504, 0.0572], ["S", 0.6836, 0.0159, 0.994], ["S", 0.6811, 0.0159, 0.1183], ["O", 0.3386, 0.42, 0.7838], ["O", 0.7091, 0.2499, 0.3246], ["O", 0.3214, 0.7341, 0.5215], ["O", 0.0464, 0.2808, 0.4874], ["O", 0.8771, 0.0119, 0.2411], ["Hf", 0.4236, 0.8956, 0.4602], ["Hf", 0.7631, 0.7876, 0.3639], ["O", 0.9844, 0.4925, 0.8312], ["O", 0.3978, 0.5209, 0.4612], ["O", 0.2445, 0.3431, 0.3756], ["O", 0.7077, 0.105, 0.6127], ["O", 0.9252, 0.0468, 0.5724], ["O", 0.251, 0.2921, 0.6158], ["Hf", 0.2962, 0.0843, 0.6738], ["O", 0.0965, 0.3588, 0.6999], ["O", 0.7987, 0.7753, 0.4429], ["O", 0.7879, 0.257, 0.8408], ["Hf", 0.0781, 0.0801, 0.2878], ["Hf", 0.0996, 0.2355, 0.5587], ["Hf", 0.7451, 0.4598, 0.7005], ["O", 0.6759, 0.5359, 0.4822], ["O", 0.5585, 0.9962, 0.4007], ["O", 0.9732, 0.8894, 0.3348], ["O", 0.0679, 0.9125, 0.2407], ["O", 0.9823, 0.8161, 0.8419], ["Hf", 0.6307, 0.7012, 0.626], ["O", 0.4275, 0.5387, 0.6615], ["O", 0.1917, 0.7922, 0.7789], ["Hf", 0.4452, 0.4673, 0.3849], ["O", 0.5215, 0.3297, 0.5355], ["O", 0.4711, 0.0025, 0.5411], ["Hf", 0.2311, 0.5442, 0.4858], ["O", 0.7406, 0.3756, 0.5157], ["B", 0.6426, 0.4169, 0.5095], ["O", 0.0096, 0.3368, 0.6021], ["O", 0.8659, 0.4865, 0.4232], ["Hf", 0.7565, 0.1236, 0.7783], ["O", 0.9104, 0.6283, 0.2209], ["Hf", 0.6156, 0.2011, 0.5693], ["O", 0.54, 0.2549, 0.8519], ["O", 0.7194, 0.9188, 0.3255], ["Hf", 0.8496, 0.9301, 0.7141], ["O", 0.1634, 0.796, 0.3325], ["O", 0.7763, 0.6287, 0.3262], ["O", 0.0448, 0.7528, 0.4233], ["O", 0.2379, 0.4602, 0.5549], ["O", 0.56, 0.9903, 0.7809], ["O", 0.5471, 0.8287, 0.6044], ["O", 0.4439, 0.1948, 0.6208], ["Hf", 0.7196, 0.0905, 0.3565], ["O", 0.9413, 0.5102, 0.659], ["O", 0.8432, 0.8196, 0.6464], ["Hf", 0.4063, 0.2571, 0.7841], ["O", 0.977, 0.1466, 0.3354], ["Hf", 0.7501, 0.4312, 0.3544], ["O", 0.1789, 0.1292, 0.52], ["Hf", 0.0616, 0.235, 0.4056], ["O", 0.2241, 0.6417, 0.6245], ["B", 0.1012, 0.0288, 0.4844], ["O", 0.6456, 0.5203, 0.6449], ["O", 0.9434, 0.0482, 0.8969], ["O", 0.522, 0.5673, 0.5607], ["Hf", 0.8577, 0.2719, 0.6582], ["Hf", 0.9846, 0.8817, 0.5858], ["Hf", 0.003, 0.6723, 0.8023], ["O", 0.5801, 0.6893, 0.8182], ["O", 0.7146, 0.3261, 0.6307], ["O", 0.3623, 0.9294, 0.6676], ["Hf", 0.3765, 0.8798, 0.745], ["Hf", 0.7146, 0.976, 0.5542], ["Hf", 0.9775, 0.7248, 0.2896], ["O", 0.2067, 0.1675, 0.8239], ["O", 0.7538, 0.1604, 0.5154], ["O", 0.8726, 0.6283, 0.744], ["B", 0.3248, 0.3722, 0.2753], ["O", 0.4329, 0.4688, 0.2976], ["Hf", 0.4824, 0.6105, 0.7519], ["Hf", 0.1775, 0.9534, 0.3837], ["O", 0.2854, 0.7091, 0.4222], ["O", 0.8998, 0.666, 0.5597], ["Hf", 0.0917, 0.6216, 0.3863], ["O", 0.8313, 0.0955, 0.7024], ["O", 0.5949, 0.8619, 0.4877], ["O", 0.3695, 0.6964, 0.739], ["O", 0.9588, 0.5419, 0.3222], ["O", 0.1109, 0.002, 0.6423], ["O", 0.6496, 0.7615, 0.7085], ["O", 0.5665, 0.3864, 0.3849], ["O", 0.0869, 0.4471, 0.4179], ["Hf", 0.8891, 0.3387, 0.4755], ["O", 0.7754, 0.2922, 0.7306], ["O", 0.8543, 0.2051, 0.4126], ["Hf", 0.0327, 0.6013, 0.5914], ["O", 0.5699, 0.672, 0.3919], ["Hf", 0.8947, 0.6798, 0.4786], ["O", 0.0869, 0.0592, 0.4312], ["O", 0.2363, 0.1022, 0.33], ["Hf", 0.1482, 0.2712, 0.7588], ["O", 0.0312, 0.5271, 0.5138], ["O", 0.9923, 0.2807, 0.8046], ["B", 0.927, 0.3518, 0.8277], ["Hf", 0.5971, 0.6799, 0.4884], ["Hf", 0.0049, 0.0013, 0.831], ["O", 0.0395, 0.046, 0.7478], ["O", 0.8115, 0.966, 0.7947], ["O", 0.2173, 0.2766, 0.2516], ["O", 0.1518, 0.814, 0.5888], ["O", 0.3164, 0.9886, 0.4381], ["O", 0.7432, 0.7975, 0.5518], ["Hf", 0.2259, 0.4666, 0.6398], ["Hf", 0.3584, 0.8382, 0.5943], ["O", 0.5794, 0.4058, 0.7501], ["O", 0.2952, 0.2416, 0.7146], ["Hf", 0.461, 0.3905, 0.6053], ["O", 0.3726, 0.0776, 0.7503], ["O", 0.0252, 0.8929, 0.5028], ["H", 0.8501, 0.9499, 0.2106], ["H", 0.8889, 0.5351, 0.2115], ["H", 0.0938, 0.9134, 0.2037], ["H", 0.8017, 0.9687, 0.2696], ["H", 0.8995, 0.1042, 0.9007], ["H", 0.6565, 0.7846, 0.8219], ["H", 0.6367, 0.2685, 0.8475], ["H", 0.5102, 0.2198, 0.8878]]}, "structure_after_r2scan": {"lattice_angstrom": [[11.0, 0.0, 0.0], [-5.5, 9.526, 0.0], [0.0, 0.0, 25.006]], "sites_fractional": [["Mo", 0.2374, 0.73, 0.0511], ["S", 0.9041, 0.3965, 0.9894], ["S", 0.9029, 0.3968, 0.1143], ["Mo", 0.4033, 0.0627, 0.0514], ["S", 0.0699, 0.7297, 0.9887], ["S", 0.0718, 0.7303, 0.1134], ["Mo", 0.2368, 0.2301, 0.0519], ["S", 0.9027, 0.8949, 0.99], ["S", 0.903, 0.8957, 0.1144], ["Mo", 0.4035, 0.5631, 0.0517], ["S", 0.0706, 0.231, 0.99], ["S", 0.0703, 0.2296, 0.1146], ["Mo", 0.5704, 0.8965, 0.0515], ["S", 0.2365, 0.5622, 0.9891], ["S", 0.2375, 0.5642, 0.1142], ["Mo", 0.5699, 0.3964, 0.0513], ["S", 0.2361, 0.0632, 0.989], ["S", 0.2372, 0.0631, 0.1141], ["Mo", 0.7362, 0.7287, 0.052], ["S", 0.4029, 0.3964, 0.989], ["S", 0.4039, 0.3967, 0.1141], ["Mo", 0.9037, 0.0631, 0.0519], ["S", 0.5705, 0.7295, 0.9892], ["S", 0.5698, 0.7298, 0.1142], ["Mo", 0.7369, 0.2297, 0.0516], ["S", 0.4041, 0.8967, 0.9887], ["S", 0.4035, 0.8964, 0.1138], ["Mo", 0.9035, 0.5634, 0.0516], ["S", 0.5701, 0.2294, 0.989], ["S", 0.5698, 0.2295, 0.1138], ["Mo", 0.0702, 0.896, 0.0516], ["S", 0.7369, 0.5634, 0.989], ["S", 0.736, 0.5619, 0.114], ["Mo", 0.0705, 0.3968, 0.0523], ["S", 0.7376, 0.0633, 0.9893], ["S", 0.7366, 0.0631, 0.1141], ["O", 0.3165, 0.4041, 0.7841], ["O", 0.6959, 0.2356, 0.3265], ["O", 0.3075, 0.7192, 0.523], ["O", 0.032, 0.2688, 0.4887], ["O", 0.8614, 0.9949, 0.2426], ["Hf", 0.4098, 0.8815, 0.4618], ["Hf", 0.7467, 0.7682, 0.3639], ["O", 0.9614, 0.4807, 0.8315], ["O", 0.3829, 0.5082, 0.4623], ["O", 0.2274, 0.3277, 0.376], ["O", 0.6909, 0.0915, 0.6149], ["O", 0.908, 0.0326, 0.5748], ["O", 0.2322, 0.278, 0.6169], ["Hf", 0.2818, 0.0697, 0.6755], ["O", 0.0747, 0.3412, 0.6998], ["O", 0.7824, 0.758, 0.4428], ["O", 0.7697, 0.2425, 0.8423], ["Hf", 0.0618, 0.0654, 0.29], ["Hf", 0.0801, 0.2213, 0.5604], ["Hf", 0.7267, 0.4465, 0.7018], ["O", 0.6609, 0.5226, 0.4844], ["O", 0.5475, 0.9809, 0.4025], ["O", 0.9594, 0.8745, 0.3362], ["O", 0.0558, 0.9016, 0.2418], ["O", 0.9652, 0.8049, 0.8449], ["Hf", 0.6145, 0.6866, 0.6273], ["O", 0.41, 0.5233, 0.6627], ["O", 0.1697, 0.7769, 0.778], ["Hf", 0.4284, 0.4509, 0.3866], ["O", 0.505, 0.3159, 0.537], ["O", 0.4567, 0.9879, 0.5426], ["Hf", 0.2156, 0.5299, 0.4872], ["O", 0.7231, 0.3593, 0.5164], ["B", 0.6261, 0.4024, 0.5109], ["O", 0.9906, 0.3277, 0.6023], ["O", 0.8495, 0.4719, 0.424], ["Hf", 0.7369, 0.108, 0.7797], ["O", 0.9267, 0.6237, 0.2188], ["Hf", 0.6003, 0.1879, 0.5713], ["O", 0.5268, 0.248, 0.8512], ["O", 0.7059, 0.9029, 0.3263], ["Hf", 0.8306, 0.9136, 0.7165], ["O", 0.1499, 0.7825, 0.3342], ["O", 0.7631, 0.6136, 0.3239], ["O", 0.0293, 0.7381, 0.4247], ["O", 0.2208, 0.4462, 0.5565], ["O", 0.541, 0.9751, 0.7827], ["O", 0.5309, 0.8145, 0.6066], ["O", 0.4297, 0.1829, 0.6228], ["Hf", 0.7077, 0.0759, 0.3577], ["O", 0.9255, 0.4979, 0.6621], ["O", 0.8265, 0.8079, 0.6477], ["Hf", 0.3867, 0.2448, 0.785], ["O", 0.9592, 0.1309, 0.3375], ["Hf", 0.7363, 0.4178, 0.355], ["O", 0.1597, 0.1136, 0.5227], ["Hf", 0.0458, 0.221, 0.4074], ["O", 0.2072, 0.6271, 0.6253], ["B", 0.0832, 0.014, 0.4865], ["O", 0.6285, 0.5055, 0.6455], ["O", 0.9329, 0.0563, 0.8961], ["O", 0.5043, 0.5529, 0.562], ["Hf", 0.8419, 0.258, 0.6604], ["Hf", 0.9704, 0.8664, 0.5882], ["Hf", 0.9821, 0.6612, 0.8033], ["O", 0.5591, 0.6665, 0.8204], ["O", 0.7019, 0.3159, 0.6312], ["O", 0.3449, 0.9136, 0.669], ["Hf", 0.3574, 0.8647, 0.7463], ["Hf", 0.6979, 0.9622, 0.5563], ["Hf", 0.9676, 0.7114, 0.29], ["O", 0.1903, 0.1542, 0.8251], ["O", 0.7404, 0.147, 0.5178], ["O", 0.8523, 0.6179, 0.7448], ["B", 0.3079, 0.3565, 0.2781], ["O", 0.4179, 0.4531, 0.2993], ["Hf", 0.4651, 0.5928, 0.7525], ["Hf", 0.1623, 0.9394, 0.3856], ["O", 0.2702, 0.6956, 0.4239], ["O", 0.8824, 0.6497, 0.5617], ["Hf", 0.0775, 0.6079, 0.3876], ["O", 0.8131, 0.0796, 0.7043], ["O", 0.5797, 0.8473, 0.4894], ["O", 0.3558, 0.6837, 0.7401], ["O", 0.9449, 0.5286, 0.3234], ["O", 0.0959, 0.9861, 0.6445], ["O", 0.6321, 0.7444, 0.71], ["O", 0.554, 0.3748, 0.3863], ["O", 0.0712, 0.4322, 0.4187], ["Hf", 0.8726, 0.3244, 0.4769], ["O", 0.7535, 0.2771, 0.7318], ["O", 0.8382, 0.1887, 0.415], ["Hf", 0.014, 0.5831, 0.5933], ["O", 0.5525, 0.6547, 0.3899], ["Hf", 0.8802, 0.6653, 0.4806], ["O", 0.0725, 0.0459, 0.4332], ["O", 0.2209, 0.0872, 0.3315], ["Hf", 0.1271, 0.256, 0.7596], ["O", 0.0154, 0.5153, 0.5141], ["O", 0.9753, 0.272, 0.805], ["B", 0.9074, 0.3402, 0.828], ["Hf", 0.5826, 0.6657, 0.4907], ["Hf", 0.988, 0.9902, 0.833], ["O", 0.0205, 0.0326, 0.7503], ["O", 0.793, 0.9511, 0.7969], ["O", 0.1999, 0.2621, 0.2542], ["O", 0.1345, 0.7974, 0.5896], ["O", 0.3028, 0.9747, 0.4391], ["O", 0.7263, 0.7823, 0.553], ["Hf", 0.2092, 0.4527, 0.6411], ["Hf", 0.3419, 0.8228, 0.5955], ["O", 0.5586, 0.3981, 0.75], ["O", 0.2751, 0.2252, 0.7154], ["Hf", 0.4426, 0.3756, 0.6065], ["O", 0.3578, 0.0657, 0.7518], ["O", 0.006, 0.8776, 0.5045], ["H", 0.8372, 0.9326, 0.2123], ["H", 0.9091, 0.5309, 0.2108], ["H", 0.0816, 0.8984, 0.2052], ["H", 0.7855, 0.9504, 0.2712], ["H", 0.9016, 0.1237, 0.896], ["H", 0.6309, 0.7629, 0.8257], ["H", 0.6226, 0.2589, 0.8471], ["H", 0.4978, 0.2147, 0.8873]]}, "definitions": "The barrier for holes is the channel's valence edge less the insulator's, and that for electrons is the insulator's conduction edge less the channel's. By our own rule, the glass's valence edge passes over one filled level for every 20 anions, which in oxides usually puts it 0.2 to 0.7 eV under the highest, and with nitrogen can put it further. Its conduction edge passes over up to as many empty levels that are spread over fewer than ten atoms.", "run_times": ["r²SCAN and HSE06 on the channel in our DFT code, 2 runs (3 to 12 atoms): 8 to 30 s each on 16 vCPUs (AMD EPYC, Intel Xeon).", "melt, quench and vibrations of the glass with PET-MAD, 6 runs (103 atoms): 1,745 to 2,161 s each on 4 vCPUs (AMD EPYC).", "r²SCAN relaxation of the glass in our DFT code, 6 runs (103 atoms): 133 to 695 s each on 16 vCPUs (AMD EPYC, Intel Xeon).", "levels of the glass in our DFT code, once with HSE06 and twice with dielectric-dependent PBE0, 6 runs (103 atoms): 471 to 980 s each on 16 vCPUs (AMD EPYC).", "melt and quench of the film with PET-MAD, 16 runs (124 atoms): 748 to 2,413 s each on 4 vCPUs (AMD EPYC, Intel Xeon).", "relaxation of the sheet on the film with PET-MAD and D3, 16 runs (160 atoms): 231 to 644 s each on 4 vCPUs (AMD EPYC, Intel Xeon).", "r²SCAN+rVV10 relaxation of the stack in our DFT code, 15 runs (160 atoms): 90 to 228 s each on 16 vCPUs (AMD EPYC, Intel Xeon).", "r²SCAN+rVV10 relaxation of the stack in our DFT code, with no result as it stopped with an error, 2 runs: 203 s each on 16 vCPUs (Intel Xeon)."]}